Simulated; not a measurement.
{"formula": "LaYTe3", "space_group": "Cmcm", "property": "point defect", "of": {"defect": "F on Te's site", "site": ["Te", "8f", 0, 0.3549, 0.562]}, "method": {"name": "r²SCAN+rVV10 supercell at one k-point, searched from several starting structures in PBEsol, corrected for its size, and set against HSE06's band edges", "program": "VASP 6.6.1, with our DFT code for the band edges and the permittivity, and pydefect 0.10.1 for the correction"}, "notes": ["Charges from +1 to −1 were calculated, in a supercell of 50 atoms whose images lie 10.9 Å apart. There, at one mean-value k-point, away from Γ, VASP relaxed eleven defect structures with PBEsol, and then, with r²SCAN+rVV10, the best at each charge that the defect held. A relaxation stops, often at its first step in the second functional, once it is predicted to gain under 4 meV more in the first or 8 meV in the second, and that gain is counted. One that runs out of steps may have up to 50 meV left. The size correction (after Kumagai and Oba) uses a static permittivity of 17 to 20 by axis. Of two sites it is on the one that is lowest at a charge of +1, by 0.07 eV in PBEsol. Its other charges were started only there, and on another site its levels may differ.", "F₂ is taken as no richer than at 1000 K and 1 bar, and all else is at 0 K.", "Only the nearest neighbours are listed, so longer bonds may be left out.", "The remaining notes are on the crystal's structure and ground state.", "With spin–orbit coupling a gap in r²SCAN+rVV10 is usually too narrow, so it needn't be nearer the real one than the gap without."], "caution": "Some of these results are doubtful; see the notes after them.", "values": {"host_band_gap_eV": 0.57, "stable_charges": [1, 0], "transition_levels": [{"charges": "+1/0", "above_valence_band_eV": 0.55, "below_conduction_band_eV": 0.02, "kind": "shallow donor"}], "formation_energy_with_fermi_level_at_valence_band_top_eV": {"+1": 0.66, "0": 1.21}, "formation_energy_with_fermi_level_in_mid_gap_eV": 0.94, "growth_for_these_energies": {"favours_the_defect": "most", "chemical_potentials_from_elements_at_0_K_eV": {"F": -5.51, "Te": -1.73}, "in_equilibrium_with": ["solid Y₂Te₃ from the Materials Project", "solid YF₃ from the Materials Project", "solid Y₃Te₄ (structure by analogy)"]}}, "structure": {"cell": {"a": 4.362, "b": 14.216, "c": 10.85}, "sites": [["La", "4c", 0, 0.25, 0.25], ["Y", "4a", 0, 0, 0], ["Te", "4c", 0, 0.9134, 0.25], ["Te", "8f", 0, 0.3549, 0.562]], "relaxed_in": "r²SCAN+rVV10", "starting_structure": "a calculated one from the Alexandria database"}, "ground_state": {"method": "r²SCAN+rVV10", "program": "our DFT code", "energy_above_hull_meV_per_atom": 5, "magnetic_order": "none"}, "notes_on_the_results": {"notes": ["Aligned by the mean electrostatic potential, HSE06's valence-band top lies 0.19 eV below r²SCAN+rVV10's, and its conduction-band bottom 0.07 eV above r²SCAN+rVV10's, whose gap is 0.31 eV with the supercell's settings. These values leave out spin–orbit coupling, which narrows the ground state's gap by 0.17 eV. Unless it is said below, a deep level stays put while those edges move, so its depth changes by that edge's shift.", "The level (+1/0) is shallow: no deeper state of its electron was found by a search that began in PBEsol, and a hydrogen-like model with a calculated band mass of 0.58 free-electron masses binds it by roughly 0.022 eV.", "At a charge of +1, it has 2 Y at 2.21 Å, where Te had 2 Y at 3.08 Å and 3 La at 3.34 to 3.70 Å (of which 3 La are now 4.32 to 4.36 Å away), and lies 1.2 Å off the site.", "These energies put the crystal 5 meV per atom above its competing phases of other formulas, which is within the functional's error, so it is taken as level with them, which narrows the chemical potentials' range or fixes them.", "Much of the conduction-band bottom lies on La, whose 4f levels r²SCAN+rVV10 misplaces, so the defect's levels are less sure than usual. At a charge of −1 the extra electrons spread widely from each of the search's usual starting structures that settled in PBEsol, whose conduction band lies too low. So four distorted starting structures were relaxed again at a k-point where that band lies 0.50 eV higher. None gave a settled structure with those electrons localised in the gap. A DX centre isn't ruled out.", "The remaining notes are on the crystal's structure and ground state.", "In r²SCAN+rVV10, a gap as narrow as this crystal's is often half the real one, or less."], "on_the_method": {"known_error": "Twenty donors' levels were 0.15 eV from measured ones on average, but the seven deeper than 0.1 eV were 0.4 off and the worst 1.4; formation energies were 0.5 eV off for Schottky and Frenkel pairs, nearly all in halides, and a like calculation of neutral oxygen vacancies was 0.8 eV off."}}, "run_times": {"this_property": ["Our DFT code, r²SCAN single point, 2 runs (10 atoms): 12 s (48 k-points) and 18 s (108 k-points) on 4 vCPUs (AMD EPYC).", "Our DFT code, r²SCAN single point with band energies (10 atoms, 80 k-points, bands at 102 k-points): 14 s on 16 vCPUs (AMD EPYC).", "Our DFT code, r²SCAN single point with band energies (10 atoms, 80 k-points, bands at 19 k-points): 16 s on 4 vCPUs (AMD EPYC).", "Our DFT code, HSE06 single point with band energies (10 atoms, 48 k-points, bands at 1 k-point): 4.0 min on 16 vCPUs (AMD EPYC).", "Our DFT code, r²SCAN single point with band energies (10 atoms, 81 k-points, bands at 4 k-points): 12 s on 4 vCPUs (AMD EPYC).", "Our DFT code, r²SCAN DFPT Γ-point phonons, permittivity and Born charges with their ground state (10 atoms, 108 k-points, further k-points of its own for the field's response): 1.9 min on 16 vCPUs (AMD EPYC).", "pydefect, finite-size charge corrections, 10 runs: 2 to 3 s each on 4 vCPUs, summing to 25 s.", "Its runs, timed or not, include those on the perfect crystal, and any on an element, but not those behind its hull of competing phases."]}}